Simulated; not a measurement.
{"formula": "MnAsS", "space_group": "P2_1/c", "property": "electric field gradients and quadrupole couplings", "method": {"name": "r²SCAN", "program": "dft", "known_error": "In our tests on 74 crystals, none a known magnet or with a U, 83 quadrupole couplings lay typically 10% from the measured ones, but small ones can be far off, and in four salts with nearly degenerate d orbitals Fe's Mössbauer splittings were mostly 1.6 to 3 times too large."}, "notes": ["The gradients are for atoms at rest. Vzz is the tensor's principal value of largest size. A coupling is the size of eQVzz/h, for the isotope's tabulated quadrupole moment Q (Stone, IAEA, INDC(NDS)-0833, 2021).", "The gradients are those of the magnetic state, whose order, uneven filling of the orbitals or slight distortion can give a site a gradient or an asymmetry that the structure's symmetry forbids. Where it makes a site's atoms differ, the largest is given. An NQR line leaves out the hyperfine field of that order, which would split it.", "The remaining notes are on the crystal's structure and ground state.", "r²SCAN can give a metal moments that are too large, or that the real one lacks, and can choose the wrong order.", "r²SCAN's large moments on Mn made several metals' volumes over 5% too large in our tests."], "caution": "Some of these results are doubtful; see the notes after them.", "structure": {"cell": {"a": 6.141, "b": 6.208, "c": 6.192, "beta": 105.3}, "sites": [["Mn", "4e", 0.2292, 0.0093, 0.2341], ["As", "4e", 0.3489, 0.6199, 0.1482], ["S", "4e", 0.1636, 0.1068, 0.8313]], "relaxed_in": "r²SCAN", "starting_structure": "a calculated one from the Alexandria database"}, "values": {"sites": {"Mn": {"Vzz_1e21_V_per_m2": 1.02, "asymmetry": 0.54, "isotope": "55Mn", "quadrupole_coupling_size_MHz": 8.14, "highest_NQR_line_MHz": 2.32}, "As": {"Vzz_1e21_V_per_m2": 31.3, "asymmetry": 0.19, "Vzz_axis": "towards a neighbouring S", "isotope": "75As", "quadrupole_coupling_size_MHz": 235, "highest_NQR_line_MHz": 118}, "S": {"Vzz_1e21_V_per_m2": 10.8, "asymmetry": 0.19, "isotope": "33S", "quadrupole_coupling_size_MHz": 18.1, "highest_NQR_line_MHz": 9.11}}}, "ground_state": {"method": "r²SCAN", "program": "dft", "energy_above_hull_meV_per_atom": 231, "magnetic_order": "antiferromagnetic", "kind_of_order_is_decided_in_this_method": false}, "notes_on_the_results": {"notes": ["By Löwdin's projections, As's p orbital along the axis of Vzz holds 0.82 electrons, and the two across it 1.36 each on average. These counts move charge from anions to cations, so they compare only between sites with like neighbours, and to about 0.03 electron. In our tests such counts followed large changes of a gradient, but not always those of about 10%.", "At Mn and S, a coarser mesh of k-points may change the gradient by up to a quarter, or by 0.04 × 10²¹ V/m² where it is small.", "The remaining notes are on the crystal's structure and ground state.", "Another structure of this formula, one built by analogy with a form of CoAsS, in space group Pca2_1, lies 22 meV per atom below the crystal.", "The magnetic order is undecided, since the lowest states are too close to rank with confidence.", "Against the structure on which the magnetic orders were first compared, the lowest one's relaxation strains the crystal by up to 2.2% and shifts atoms by up to 0.06 Å."]}, "run_times": {"this_property": ["r²SCAN single point with electric field gradients, 2 runs (24 atoms, spin-polarised): 54 s (196 k-points) and 2.4 min (440 k-points) on 16 vCPUs (Intel Xeon).", "r²SCAN single point (24 atoms, 196 k-points, spin-polarised): 98 s on 16 vCPUs (Intel Xeon).", "Together these used 78 vCPU-minutes."]}}